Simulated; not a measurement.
{"formula": "ScPd3", "space_group": "Pm-3m", "property": "optical response and colour of a metal", "method": {"name": "r²SCAN", "program": "dft", "known_error": "In our tests on 21 metals, its reflectance near 633 nm missed the measured one by 4 percentage points in the median, but by 19 to 28 in copper, TiN and AuAl₂, and in an earlier test by 38 in VN."}, "notes": ["The spectrum is that of independent particles, without local fields or spin–orbit coupling. The free electrons' damping isn't calculated, but taken as 0.1 eV. The transitions between bands are smeared by 0.1 eV, and their lifetimes, which would smooth peaks and dips, are left out.", "A reflectance is a flat surface's at normal incidence, and the colour is that of its mirror reflection in daylight. They and ε are means over polarisations. The film is free-standing and has that mean ε, and the sunlight is AM1.5G. The sphere is far smaller than the wavelength, and a value for a range is a mean over photon energy.", "The lowest plasmon is taken as the first energy at which ε₁ rises through zero with an ε₂ under 2, or under 5 if that zero is sharp. The strongest peak of energy loss can lie far higher. Over 8 eV ε₁ often grazes zero, so the plasmon can be many eV wide, and another zero could have counted. Its energy hasn't been tested against measurement."], "values": {"unscreened_plasma_energy_of_free_electrons_eV": 4.88, "lowest_plasmon_eV": 8.9, "interband_onset_eV": null, "reflectance_percent": {"450 nm": 72, "550 nm": 59, "633 nm": 52, "650 nm": 51}, "permittivity_at_633_nm": {"ε1": 26, "ε2": 22}, "interband_ε2": {"0.5 eV": 10, "0.75 eV": 15, "1 eV": 5.8, "1.25 eV": 3.1, "1.5 eV": 14, "2 eV": 24, "3 eV": 11, "5 eV": 7.2}, "colour_CIELAB": {"L*": 81, "a*": -2, "b*": -10, "C*": 10}, "sunlight_absorbed_by_an_opaque_piece_percent": 46, "daylight_through_a_10_nm_film_percent": 11, "absorption_of_a_small_sphere_in_water_um2_per_um3": {"400 to 700 nm": 8.1, "700 to 1350 nm": 5.7}, "mean_interband_ε2_from_800_to_2500_nm": 9.4}, "structure": {"cell": {"a": 3.974}, "sites": [["Sc", "1a", 0, 0, 0], ["Pd", "3c", 0, 0.5, 0.5]], "relaxed_in": "r²SCAN", "starting_structure": "a measured one from the Crystallography Open Database"}, "ground_state": {"method": "r²SCAN", "program": "dft", "energy_above_hull_meV_per_atom": 0, "magnetic_order": "none"}, "notes_on_the_results": {"notes": ["The mean ε₁ first rises through zero at 1.09 eV, but with an ε₂ of 6.1 that is too damped to count as a plasmon. The lowest zero that is sharp, or has little loss, is the plasmon at 8.90 eV.", "Up to 8 eV, the mean ε₂ of the transitions between bands has local peaks of 18 at 0.7 eV, 45 at 2.4 eV and 19 at 3.9 eV. It is already over 1 at 0.3 eV, the lowest energy that is looked at, so no onset is given. A clear window, in which it stays under 1 just above the plasmon, is looked for only where the plasmon lies under 5 eV.", "Between 0.5 and 5 eV, a small sphere of it in water absorbs with its most prominent peak at 3.25 eV, where its cross-section for each volume is 36 μm² per μm³ and ε is −2.7 + 9.7i. By 5 eV that cross-section has risen further, to 70. The sphere's plasmon needs ε₁ near −3.5 and a small ε₂."]}, "run_times": {"this_property": ["r²SCAN single point with independent-particle optics (4 atoms, 11×11×11 k-mesh, 40 empty bands): 3.1 min on 4 vCPUs (AMD EPYC)."]}}